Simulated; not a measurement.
{"formula": "KPbAs", "space_group": "P6_3mc", "property": "band gap", "method": {"name": "HSE06, without phonons or spin–orbit coupling, but for the values that name the coupling", "program": "dft", "known_error": "In our tests on 56 compounds of Tl, Pb or Bi, HSE06 without spin–orbit coupling missed the measured gap by 0.5 eV on average, and was usually too wide."}, "notes": ["HSE06's band edges were sought on its k-mesh, at points where the ground state's bands lie at or near their edges, and where its own levels pointed to a narrower gap. So a place that symmetry doesn't fix is usually taken from those bands, and is only rough.", "The change that spin–orbit coupling makes to the gap is from HSE06 made self-consistent with it.", "In our tests on 16 gaps under 4 eV, HSE06 with the coupling was 0.2 eV narrower than measured on average, and it can be 1 eV narrower in an ionic crystal.", "Coordinates of k are in the reciprocal axes of the conventional cell.", "The remaining notes are on the crystal's structure and ground state.", "The ground state's two gaps alone don't show whether spin–orbit coupling has inverted the bands."], "caution": "Some of these results are doubtful; see the notes after them.", "values": {"band_gap_eV": 0.65, "gap_type": "indirect", "valence_top_at": "near k = (0.06, 0.04, 0)", "conduction_bottom_at": "Γ", "least_direct_gap_eV": 0.86, "least_direct_gap_at": "near k = (0.04, 0, 0)", "band_gap_with_spin_orbit_eV": 0.42, "least_direct_gap_with_spin_orbit_eV": 0.49}, "structure": {"cell": {"a": 4.272, "c": 12.326}, "sites": [["K", "2b", "1/3", "2/3", 0], ["Pb", "2a", 0, 0, 0.2204], ["As", "2b", "1/3", "2/3", 0.3306]], "relaxed_in": "r²SCAN+rVV10", "starting_structure": "a calculated one from the Alexandria database"}, "ground_state": {"method": "r²SCAN+rVV10", "program": "dft", "energy_above_hull_meV_per_atom": 0, "band_gap_eV": 0.56, "band_gap_with_spin_orbit_eV": 0.35, "magnetic_order": "none"}, "notes_on_the_results": {"notes": ["At their nearest, the two edges' k-points lie 0.15 Å⁻¹ apart.", "In so narrow a gap the coupling may have inverted the bands, which this calculation doesn't check."]}, "run_times": {"this_property": ["HSE06 single point with band energies (6 atoms, 147 k-points, bands at 5 k-points): 39 s on 16 vCPUs (Intel Xeon).", "HSE06+SOC single point with band energies (6 atoms, 147 k-points, bands at 3 k-points): 3.9 min on 16 vCPUs (AMD EPYC).", "Together these used 73 vCPU-minutes."]}}